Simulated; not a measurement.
{"formula": "Ti2CoAl3", "space_group": "P6_3/mmc", "property": "relaxed structure and formation energy", "method": {"name": "r²SCAN", "program": "dft", "known_error": "On magnetic metals in our tests, it missed measured formation enthalpies by 0.08 eV per atom and volumes by 2% on average. Its competing phases and elements may have used any of our builds. Put on one zero, their energies agreed within 0.13 meV per atom in nine of ten, but about one magnetic run in fifty ended in another state."}, "notes": ["A learned potential took the relaxation's first steps, and DFT finished it. No distortion of lower symmetry was looked for, except any that an order of spins or orbitals brings, so the crystal may be unstable against one.", "The hull is built from a list of measured and predicted phases of these elements, in the same method. Most of those were relaxed by a learned potential and then loosely by DFT, which in a few left the potential's cell as it was.", "In our tests the cohesive energies of 22 transition metals missed by 0.4 eV per atom on average, and a compound carries its elements' errors in proportion.", "The states at the Fermi level are averaged over about 0.1 eV.", "The formation energy is relative to ω-Ti (lower in r²SCAN than its usual form), ferromagnetic fcc Co (lower in r²SCAN than its usual form) and fcc Al.", "Our list of phases has no other structure of this formula, so none was compared.", "r²SCAN puts the magnetic metals Cr, Fe and Co too low in energy beside many of their compounds, so one that has been made can seem unstable, most of all where that element is among its competing phases. In our tests, the formation energies of CoSb, Co₂P, Zr₂Co, HfCo₂, FeGe, FeSi and Cr₃Si lay about 0.1 to 0.2 eV per atom above measured ones, but those of Pt's alloys with Cr or Fe (CrPt₃, FePt, FePt₃ and Fe₃Pt) lay about as far below.", "r²SCAN can give a metal moments that are too large, or that the real one lacks, and can choose the wrong order."], "values": {"formation_energy_eV_per_atom": -0.46, "energy_above_hull_meV_per_atom": 51, "cohesive_energy_eV_per_atom": 4.61, "band_gap_eV": 0.0, "states_at_fermi_level_per_eV_per_atom": 0.44, "unenhanced_sommerfeld_coefficient_mJ_per_K2_per_mol_of_atoms": 1.03, "density_g_per_cm3": 4.42, "volume_Å3_per_atom": 14.74, "magnetic_order": "ferromagnetic", "kind_of_order_is_decided_in_this_method": true, "net_moment_μB_per_formula_unit": 2.74, "dimensions_of_bonding": 3, "is_polar": false, "nearest_neighbours_Å": {"Co–Al": 2.46, "Ti–Al": 2.87}, "neighbours": {"Ti": "9 Al (3 at 2.87 and 6 at 2.94 Å), 4 Ti (1 at 2.94 and 3 at 3.11 Å) and 3 Co at 2.98 Å", "Co": "6 Al at 2.46 Å and 6 Ti at 2.98 Å [icosahedron]", "Al": "2 Co at 2.46 Å, 4 Al at 2.55 Å and 6 Ti (2 at 2.87 and 4 at 2.94 Å) [icosahedron]"}, "shortest_distances_of_other_pairs_Å": {"Co–Co": 3.93}, "lowest_mixture_of_other_formulas": [{"formula": "TiAl2", "space_group": "I4_1/amd", "share_of_atoms": 0.5, "formation_energy_eV_per_atom": -0.471, "structure_is_from": "the Materials Project"}, {"formula": "Co2TiAl", "space_group": "Fm-3m", "share_of_atoms": 0.333, "formation_energy_eV_per_atom": -0.604, "structure_is_from": "the Materials Project"}, {"formula": "TiAl", "space_group": "P4/mmm", "share_of_atoms": 0.167, "formation_energy_eV_per_atom": -0.444, "structure_is_from": "the Materials Project"}], "energy_above_that_mixture_meV_per_atom": 51}, "structure": {"cell": {"a": 5.096, "c": 7.868}, "sites": [["Ti", "4f", "1/3", "2/3", 0.0633], ["Co", "2a", 0, 0, 0], ["Al", "6h", 0.8334, 0.6668, 0.25]], "relaxed_in": "r²SCAN", "before_relaxation": {"source": "a calculated one from the Alexandria database", "space_group": "P6_3/mmc", "cell": {"a": 5.111, "c": 7.893}, "sites": [["Ti", "4f", "1/3", "2/3", 0.0618], ["Co", "2a", 0, 0, 0], ["Al", "6h", 0.8331, 0.6662, 0.25]]}}, "run_times": {"relaxation_and_ground_state": ["The learned potential PET-OMat, first guess at the structure, which DFT may not use (12 atoms): 7 s on 4 vCPUs (Intel Xeon).", "r²SCAN single point, 7 runs (12 atoms): from 9 s (75 k-points, spin-polarised) to 28 s (320 k-points, spin-polarised, light settings) on 4 vCPUs (AMD EPYC), summing to 2.2 min.", "r²SCAN single point, 8 runs (spin-polarised): from 9 s (12 atoms, 700 k-points) to 33 s (48 atoms, 80 k-points, light settings) on 16 vCPUs (AMD EPYC), summing to 2.4 min.", "r²SCAN relaxation, 3 runs (spin-polarised): from 14 s (12 atoms, 320 k-points, 6 steps) to 25 s (24 atoms, 120 k-points, 6 steps) on 16 vCPUs (AMD EPYC), summing to 54 s.", "r²SCAN single point, 2 runs (12 atoms, 320 k-points, spin-polarised, light settings): 41 to 48 s each on 4 vCPUs (AMD EPYC).", "r²SCAN single point with band energies (12 atoms, 700 k-points, bands at 129 k-points, spin-polarised): 15 s on 16 vCPUs (AMD EPYC).", "Together these used 72 vCPU-minutes."]}}